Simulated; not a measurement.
{"material": "amorphous La₀.₇Al₀.₃O₁.₅ on monolayer WS₂", "family": "amorphous insulators on monolayer channels", "design": {"channel": "WS2", "host": "La", "guest": "Al", "share": 0.3, "nitrogen": 0}, "what": "one periodic stack of amorphous La₀.₇Al₀.₃O₁.₅ and monolayer WS₂, with two interfaces", "formula": "Al13La31W12H8O70S24", "method": "A stack is periodic, with one perfect trigonal prismatic sheet of 12 formula units between the two faces of a film of the insulator. The film was melted and quenched alone by the learned potential PET-MAD, with every mass set to 25 u, and four hydrogens on each face, which extra anions balance (two H₂O in an oxide). Restraints kept it within 21 Å, the anions apart, and each hydrogen on an anion near its face. That potential, with D3's dispersion, laid the sheet on the film and set the stack's height. Then r²SCAN+rVV10 relaxed its atoms for up to about eight steps at Γ, and r²SCAN at one other k-point lined up the sheet and the film's middle by the potentials at their atoms. The insulator's edges are medians over 6 cells of the glass alone, which PET-MAD quenched and r²SCAN relaxed. They are from PBE0 with 1/ε∞ of exact exchange, in one snapshot of PET-MAD's zero-point and 300 K vibrations. The sheet is cut from the 2H crystal, as r²SCAN+rVV10 relaxes that. Its edges are the free sheet's in HSE06, each moved as spin–orbit coupling moves r²SCAN's. The code is our DFT code, but for the crystal, the spin–orbit shifts and the glass's ε∞, which are VASP's.", "check_against_measurements": {"summary": "This method failed its check, against 20 barriers for holes by photoemission on MoS₂ and WS₂ of one or more layers. A change of insulator was 1.31 eV off (root mean square), where 0.5 was allowed and predicting no change gives 1.28. The values were 1.0 eV off, and the worst, one each of TiO₂ and ZnO, 2.5 eV. Three changes of channel on silica were 0.95 eV off, against 0.57. Six conduction edges by internal photoemission were from 0.4 eV too low to 1.4 eV too high. These figures are from before hydrogen was tethered to the anions in the melt. The channel's gap, which the barrier for electrons subtracts, is unchecked, as are the density, the permittivity and the bonds.", "properties": {}}, "caveats": ["The barriers rest on the dipoles of the film's faces, which the potential and the assumed amount of hydrogen set, and the standard errors leave that out. The potential feels no long-range field, and nothing keeps a film unpolarised. So a stack's barriers are for the film's middle, between faces whose own can differ by 2 eV. An insulator that is grown on a sheet may meet it quite differently, and its screening of the sheet's gap isn't included.", "A stack has a gap if r²SCAN gives it over 0.3 eV at its one k-point. The others are averaged in, and the mean is unsound if they are the majority.", "By our own rule, a cell is partly crystallised if its cations' strongest Bragg peak is over half a perfect crystal's. Glassy ones have 0.15 to 0.4 of it, and some lie between.", "The hybrid's gaps of these glasses can miss those of real films by about 2 eV either way. Silica's is 9.9 eV against a measured 8.9 (Afanas'ev and Stesmans, 2000).", "The quick quench leaves defects in some films, such as molecules of water, or silicon with under four anions."], "this_stack": {"electron_barrier_ev": 3.203, "hole_barrier_ev": 0.215, "r2scan_gap_at_one_k_point_ev": 1.444}, "mean_of_all_stacks": {"electron_barrier_ev": 3.271, "hole_barrier_ev": 0.147, "percent_with_a_gap": 100.0}, "partly_crystallised": false, "strongest_bragg_peak_of_the_cations": 0.349, "closest_pair_across_without_hydrogen": {"atoms": "S–O", "angstrom": 2.76}, "hydrogens_on_no_anion": 0, "oxygens_with_two_or_more_hydrogens": 0, "quench_ps": 14.7, "structure_from_learned_potential": {"lattice_angstrom": [[10.97, 0.0, 0.0], [-5.485, 9.5, 0.0], [0.0, 0.0, 25.244]], "sites_fractional": [["W", 0.165, 0.6558, 0.0546], ["S", 0.8301, 0.3206, 0.994], ["S", 0.8319, 0.3229, 0.1176], ["W", 0.3298, 0.9868, 0.0551], ["S", 0.9967, 0.6522, 0.9922], ["S", 0.9989, 0.6582, 0.1152], ["W", 0.1628, 0.1546, 0.0547], ["S", 0.8273, 0.8204, 0.9917], ["S", 0.8316, 0.8212, 0.116], ["W", 0.3307, 0.4882, 0.0564], ["S", 0.9974, 0.1557, 0.9929], ["S", 0.9969, 0.1537, 0.1171], ["W", 0.4968, 0.8219, 0.0555], ["S", 0.1645, 0.4871, 0.9936], ["S", 0.1633, 0.4896, 0.1176], ["W", 0.497, 0.3214, 0.0571], ["S", 0.1655, 0.9897, 0.992], ["S", 0.1601, 0.9843, 0.1145], ["W", 0.6636, 0.654, 0.0553], ["S", 0.3322, 0.3225, 0.9942], ["S", 0.3289, 0.32, 0.1177], ["W", 0.8309, 0.9884, 0.0546], ["S", 0.4955, 0.6547, 0.9942], ["S", 0.4986, 0.6559, 0.1176], ["W", 0.6649, 0.1547, 0.0562], ["S", 0.3318, 0.8227, 0.9932], ["S", 0.3296, 0.8216, 0.1172], ["W", 0.8313, 0.4878, 0.0559], ["S", 0.4983, 0.155, 0.9952], ["S", 0.4958, 0.1533, 0.1181], ["W", 0.9957, 0.8207, 0.0527], ["S", 0.6642, 0.4845, 0.9953], ["S", 0.6651, 0.4894, 0.118], ["W", 0.9972, 0.3206, 0.0557], ["S", 0.6631, 0.9889, 0.9936], ["S", 0.6645, 0.9869, 0.117], ["O", 0.9106, 0.7614, 0.6159], ["La", 0.0912, 0.8292, 0.236], ["O", 0.1562, 0.7227, 0.7749], ["La", 0.1259, 0.1567, 0.2933], ["O", 0.202, 0.3545, 0.5115], ["O", 0.4258, 0.7751, 0.7212], ["O", 0.2723, 0.4749, 0.7752], ["O", 0.305, 0.5069, 0.3151], ["O", 0.89, 0.1362, 0.4513], ["O", 0.7358, 0.8171, 0.7375], ["O", 0.9486, 0.5849, 0.2302], ["Al", 0.2867, 0.4801, 0.385], ["La", 0.3567, 0.5137, 0.8635], ["O", 0.4058, 0.8177, 0.578], ["O", 0.6618, 0.5188, 0.6813], ["O", 0.9442, 0.6578, 0.4578], ["La", 0.9213, 0.2756, 0.6204], ["O", 0.7305, 0.3476, 0.7354], ["La", 0.2098, 0.1532, 0.5381], ["O", 0.8157, 0.5715, 0.3319], ["O", 0.7305, 0.7325, 0.406], ["Al", 0.8419, 0.2132, 0.272], ["O", 0.6992, 0.1516, 0.2267], ["O", 0.8921, 0.3814, 0.5401], ["O", 0.1863, 0.7895, 0.6437], ["La", 0.821, 0.2101, 0.7747], ["Al", 0.0126, 0.7494, 0.7777], ["O", 0.5412, 0.4097, 0.79], ["O", 0.025, 0.3572, 0.7198], ["O", 0.7128, 0.5099, 0.5333], ["La", 0.75, 0.9741, 0.5245], ["O", 0.256, 0.2754, 0.7069], ["Al", 0.02, 0.7508, 0.6641], ["O", 0.4772, 0.0497, 0.3396], ["O", 0.211, 0.8994, 0.5391], ["La", 0.0413, 0.4063, 0.4692], ["O", 0.6762, 0.0027, 0.8157], ["Al", 0.5589, 0.7048, 0.4259], ["O", 0.7056, 0.0949, 0.5804], ["O", 0.3984, 0.0715, 0.7529], ["La", 0.4738, 0.2258, 0.686], ["O", 0.2633, 0.7698, 0.2534], ["O", 0.9744, 0.0961, 0.5901], ["O", 0.8538, 0.3685, 0.2995], ["O", 0.8577, 0.3895, 0.412], ["Al", 0.143, 0.3121, 0.7483], ["O", 0.545, 0.7324, 0.494], ["O", 0.2711, 0.6074, 0.4217], ["O", 0.3727, 0.3039, 0.6068], ["O", 0.0883, 0.6022, 0.3403], ["O", 0.6231, 0.3891, 0.2536], ["La", 0.5262, 0.5964, 0.7379], ["O", 0.5841, 0.0481, 0.4782], ["La", 0.6136, 0.2345, 0.5467], ["La", 0.475, 0.1479, 0.2627], ["La", 0.1336, 0.5241, 0.2584], ["La", 0.3283, 0.7979, 0.3446], ["O", 0.774, 0.0892, 0.3216], ["La", 0.3339, 0.5627, 0.5542], ["La", 0.3599, 0.1478, 0.4062], ["O", 0.0231, 0.8481, 0.7197], ["O", 0.0366, 0.8766, 0.8308], ["O", 0.7262, 0.337, 0.84], ["La", 0.6838, 0.1462, 0.3967], ["O", 0.8412, 0.6202, 0.7892], ["La", 0.5316, 0.303, 0.882], ["La", 0.7596, 0.8539, 0.8225], ["La", 0.2332, 0.1093, 0.7996], ["O", 0.3602, 0.2477, 0.3164], ["O", 0.5496, 0.8308, 0.3839], ["O", 0.3074, 0.7026, 0.8766], ["O", 0.0135, 0.2693, 0.2518], ["O", 0.5848, 0.3175, 0.389], ["O", 0.3682, 0.0368, 0.8638], ["La", 0.4184, 0.8729, 0.8033], ["O", 0.1733, 0.4209, 0.6247], ["O", 0.9308, 0.9385, 0.25], ["O", 0.6944, 0.8371, 0.612], ["O", 0.5864, 0.5482, 0.8903], ["La", 0.6529, 0.6097, 0.6018], ["Al", 0.7166, 0.4435, 0.7897], ["O", 0.526, 0.7064, 0.8194], ["La", 0.1913, 0.6045, 0.7053], ["Al", 0.3024, 0.8967, 0.5951], ["O", 0.6147, 0.688, 0.263], ["O", 0.7857, 0.0934, 0.69], ["O", 0.1462, 0.9268, 0.3158], ["La", 0.3562, 0.8287, 0.4821], ["O", 0.4236, 0.2199, 0.4926], ["O", 0.9561, 0.5679, 0.6715], ["O", 0.1707, 0.611, 0.5236], ["Al", 0.7782, 0.453, 0.6791], ["La", 0.5655, 0.9311, 0.6522], ["O", 0.1184, 0.0595, 0.4498], ["O", 0.7021, 0.3218, 0.6315], ["O", 0.4622, 0.5212, 0.4055], ["La", 0.7468, 0.8713, 0.3257], ["La", 0.9798, 0.6399, 0.5451], ["O", 0.2513, 0.0976, 0.2223], ["Al", 0.9139, 0.4903, 0.3554], ["La", 0.5269, 0.4785, 0.3174], ["Al", 0.298, 0.3774, 0.6476], ["O", 0.9721, 0.0184, 0.3621], ["La", 0.7005, 0.508, 0.4419], ["Al", 0.8007, 0.4849, 0.2681], ["O", 0.4337, 0.0611, 0.6201], ["O", 0.3144, 0.2758, 0.8621], ["O", 0.0346, 0.1553, 0.7832], ["Al", 0.0279, 0.1333, 0.4176], ["La", 0.896, 0.9546, 0.6699], ["O", 0.1482, 0.3028, 0.392], ["O", 0.2602, 0.8948, 0.4152], ["O", 0.4358, 0.558, 0.6495], ["La", 0.0252, 0.8362, 0.3971], ["H", 0.2548, 0.1372, 0.1879], ["H", 0.8906, 0.9449, 0.2169], ["H", 0.7218, 0.1789, 0.1902], ["H", 0.5955, 0.6843, 0.2257], ["H", 0.3298, 0.9956, 0.8979], ["H", 0.2233, 0.6921, 0.8926], ["H", 0.6224, 0.5934, 0.9238], ["H", 0.0519, 0.8474, 0.8648]]}, "structure_after_r2scan": {"lattice_angstrom": [[10.97, 0.0, 0.0], [-5.485, 9.5, 0.0], [0.0, 0.0, 25.244]], "sites_fractional": [["W", 0.2078, 0.6353, 0.0533], ["S", 0.8731, 0.3002, 0.9924], ["S", 0.8737, 0.3015, 0.1171], ["W", 0.3717, 0.9653, 0.0537], ["S", 0.0394, 0.6325, 0.9911], ["S", 0.0422, 0.6346, 0.1156], ["W", 0.2051, 0.133, 0.0547], ["S", 0.8707, 0.7996, 0.9921], ["S", 0.8733, 0.7996, 0.1166], ["W", 0.3732, 0.4673, 0.0547], ["S", 0.0388, 0.1333, 0.9923], ["S", 0.0389, 0.1332, 0.1172], ["W", 0.5394, 0.8019, 0.0552], ["S", 0.2061, 0.4658, 0.9922], ["S", 0.2061, 0.4685, 0.1165], ["W", 0.5399, 0.302, 0.0545], ["S", 0.2046, 0.9667, 0.9917], ["S", 0.2045, 0.9629, 0.1152], ["W", 0.7055, 0.6327, 0.0548], ["S", 0.3713, 0.2995, 0.9929], ["S", 0.3731, 0.3008, 0.117], ["W", 0.8726, 0.9671, 0.0547], ["S", 0.5392, 0.6363, 0.9935], ["S", 0.5394, 0.634, 0.1172], ["W", 0.707, 0.1343, 0.0548], ["S", 0.3748, 0.8015, 0.9915], ["S", 0.3718, 0.8006, 0.1169], ["W", 0.8739, 0.4674, 0.0548], ["S", 0.5402, 0.1343, 0.9925], ["S", 0.5367, 0.1331, 0.1158], ["W", 0.0384, 0.7984, 0.0534], ["S", 0.7086, 0.4676, 0.9929], ["S", 0.7071, 0.4672, 0.1172], ["W", 0.039, 0.2995, 0.0548], ["S", 0.7063, 0.9676, 0.9926], ["S", 0.7067, 0.9677, 0.1174], ["O", 0.9019, 0.7646, 0.6225], ["La", 0.0564, 0.8199, 0.2491], ["O", 0.1466, 0.7212, 0.7821], ["La", 0.1056, 0.1674, 0.2947], ["O", 0.192, 0.3751, 0.5102], ["O", 0.42, 0.7815, 0.728], ["O", 0.2701, 0.4732, 0.7758], ["O", 0.2749, 0.5096, 0.3095], ["O", 0.8774, 0.1532, 0.4503], ["O", 0.7241, 0.8323, 0.7285], ["O", 0.9219, 0.5818, 0.217], ["Al", 0.2664, 0.4883, 0.3794], ["La", 0.3655, 0.495, 0.8611], ["O", 0.3996, 0.8311, 0.5815], ["O", 0.6494, 0.5238, 0.6851], ["O", 0.92, 0.6709, 0.4634], ["La", 0.9125, 0.2873, 0.6186], ["O", 0.7155, 0.3571, 0.738], ["La", 0.2072, 0.1781, 0.5372], ["O", 0.7937, 0.5836, 0.3165], ["O", 0.7089, 0.7356, 0.4066], ["Al", 0.8258, 0.2194, 0.2695], ["O", 0.6761, 0.1421, 0.2269], ["O", 0.8788, 0.3941, 0.5382], ["O", 0.1778, 0.7976, 0.6456], ["La", 0.8127, 0.2227, 0.773], ["Al", 0.0021, 0.7453, 0.7822], ["O", 0.5332, 0.4224, 0.7964], ["O", 0.0222, 0.3669, 0.7237], ["O", 0.6983, 0.5181, 0.5381], ["La", 0.7344, 0.9859, 0.5228], ["O", 0.2428, 0.2732, 0.7055], ["Al", 0.0168, 0.7628, 0.6703], ["O", 0.4657, 0.0633, 0.3401], ["O", 0.2303, 0.9438, 0.5439], ["La", 0.0308, 0.4267, 0.4657], ["O", 0.67, 0.0148, 0.816], ["Al", 0.5378, 0.7117, 0.4243], ["O", 0.6957, 0.1056, 0.5814], ["O", 0.4087, 0.1041, 0.7665], ["La", 0.4725, 0.2413, 0.6918], ["O", 0.2499, 0.7858, 0.2504], ["O", 0.9741, 0.1097, 0.5871], ["O", 0.8366, 0.378, 0.2925], ["O", 0.847, 0.4133, 0.4056], ["Al", 0.135, 0.3113, 0.7493], ["O", 0.5223, 0.7386, 0.4923], ["O", 0.241, 0.6129, 0.4137], ["O", 0.3744, 0.323, 0.6066], ["O", 0.0601, 0.6285, 0.3294], ["O", 0.597, 0.3832, 0.2445], ["La", 0.5252, 0.6068, 0.7402], ["O", 0.5767, 0.0673, 0.4784], ["La", 0.6029, 0.2481, 0.5504], ["La", 0.4427, 0.142, 0.2624], ["La", 0.1182, 0.5324, 0.2542], ["La", 0.3081, 0.8083, 0.3453], ["O", 0.7738, 0.1066, 0.3227], ["La", 0.3212, 0.5793, 0.5562], ["La", 0.352, 0.165, 0.404], ["O", 0.0251, 0.8621, 0.7273], ["O", 0.0154, 0.8663, 0.837], ["O", 0.7251, 0.3453, 0.8406], ["La", 0.6767, 0.1641, 0.3961], ["O", 0.8255, 0.6304, 0.7906], ["La", 0.5024, 0.2532, 0.8698], ["La", 0.7791, 0.8853, 0.8122], ["La", 0.2012, 0.0809, 0.7956], ["O", 0.3435, 0.2561, 0.3129], ["O", 0.5315, 0.8422, 0.3845], ["O", 0.2923, 0.6691, 0.8788], ["O", 0.9955, 0.2763, 0.246], ["O", 0.5749, 0.3443, 0.3817], ["O", 0.3339, 0.9949, 0.8681], ["La", 0.4171, 0.8596, 0.8116], ["O", 0.1646, 0.428, 0.6264], ["O", 0.909, 0.9432, 0.2545], ["O", 0.693, 0.8504, 0.6071], ["O", 0.5509, 0.4808, 0.9098], ["La", 0.6396, 0.6171, 0.6053], ["Al", 0.707, 0.4538, 0.7937], ["O", 0.5482, 0.7102, 0.8267], ["La", 0.1881, 0.6107, 0.7081], ["Al", 0.3022, 0.9148, 0.6008], ["O", 0.5942, 0.7015, 0.2646], ["O", 0.7863, 0.1087, 0.6881], ["O", 0.1427, 0.9439, 0.3219], ["La", 0.3499, 0.8523, 0.4848], ["O", 0.4356, 0.2599, 0.4869], ["O", 0.9531, 0.5843, 0.6846], ["O", 0.1604, 0.6293, 0.5227], ["Al", 0.7745, 0.469, 0.6832], ["La", 0.5655, 0.9351, 0.6557], ["O", 0.1083, 0.0776, 0.4521], ["O", 0.7116, 0.3466, 0.6328], ["O", 0.4401, 0.5322, 0.4004], ["La", 0.7294, 0.8799, 0.3285], ["La", 0.9615, 0.6431, 0.5483], ["O", 0.2145, 0.0847, 0.2222], ["Al", 0.8881, 0.5048, 0.3467], ["La", 0.5218, 0.485, 0.3152], ["Al", 0.2916, 0.3867, 0.6485], ["O", 0.9579, 0.0243, 0.365], ["La", 0.6729, 0.5127, 0.4467], ["Al", 0.7761, 0.4823, 0.2563], ["O", 0.4348, 0.0698, 0.6317], ["O", 0.2912, 0.2509, 0.8587], ["O", 0.018, 0.1482, 0.7808], ["Al", 0.0146, 0.1462, 0.418], ["La", 0.8994, 0.9713, 0.6639], ["O", 0.1317, 0.3102, 0.3886], ["O", 0.2483, 0.9093, 0.4182], ["O", 0.4236, 0.5695, 0.6537], ["La", 0.0147, 0.8528, 0.404], ["H", 0.2188, 0.1254, 0.188], ["H", 0.8689, 0.9488, 0.2212], ["H", 0.6936, 0.1725, 0.1906], ["H", 0.5612, 0.702, 0.2293], ["H", 0.2843, 0.9465, 0.8998], ["H", 0.1965, 0.65, 0.8759], ["H", 0.6392, 0.5676, 0.9066], ["H", 0.0354, 0.843, 0.8714]]}, "definitions": "The barrier for holes is the channel's valence edge less the insulator's, and that for electrons is the insulator's conduction edge less the channel's. By our own rule, the glass's valence edge passes over one filled level for every 20 anions, which in oxides usually puts it 0.2 to 0.7 eV under the highest, and with nitrogen can put it further. Its conduction edge passes over up to as many empty levels that are spread over fewer than ten atoms.", "run_times": ["r²SCAN and HSE06 on the channel in our DFT code, 2 runs (3 to 12 atoms): 22 to 28 s each on 16 vCPUs (AMD EPYC, Intel Xeon).", "melt, quench and vibrations of the glass with PET-MAD, 6 runs (100 atoms): 1,392 to 1,941 s each on 4 vCPUs (AMD EPYC).", "r²SCAN relaxation of the glass in our DFT code, 6 runs (100 atoms): 110 to 1,092 s each on 16 vCPUs (AMD EPYC, Intel Xeon).", "levels of the glass in our DFT code, once with HSE06 and twice with dielectric-dependent PBE0, 6 runs (100 atoms): 223 to 820 s each on 16 vCPUs (AMD EPYC, Intel Xeon).", "melt and quench of the film with PET-MAD, 16 runs (122 atoms): 1,803 to 2,709 s each on 4 vCPUs (AMD EPYC).", "relaxation of the sheet on the film with PET-MAD and D3, 16 runs (158 atoms): 371 to 807 s each on 4 vCPUs (AMD EPYC).", "r²SCAN+rVV10 relaxation of the stack in our DFT code, 16 runs (158 atoms): 86 to 162 s each on 16 vCPUs (AMD EPYC)."]}